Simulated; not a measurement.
{"formula": "Y2Sc2O", "space_group": "P4/mmm", "property": "surface energy and work function", "of": {"face": "(1 1 0)", "terminations": ["Sc2O, with 2 Y at 1.80 Å beneath it as cut", "2 Y, with Sc2O at 1.80 Å beneath it as cut"]}, "method": {"name": "r²SCAN on a slab", "program": "dft", "known_error": "In our r²SCAN tests, work functions were 0.2 eV too low on average and up to 0.7 (37 faces of 16 crystals), and five elements' mean surface energies within 21% of measurement; compounds' are untested."}, "notes": ["The surface stress is rough: in our test on one face of a metal, it went from 0.8 to 1.9 N/m with the mesh and the thickness.", "The cut breaks 26.3 Y–Sc (3.31 Å), 6.6 Sc–Sc (3.59 Å), 6.6 Y–O (2.54 Å) and 6.6 Y–Y (3.59 Å) bonds per nm², for the two new faces together.", "The slab's two sides differ, so its energy and stress are their means, and any pair of numbers is in the order of the terminations.", "The slab is bare and stoichiometric. A learned potential (PET-OMat) chose its cut and starting positions, from which r²SCAN relaxed it, with its middle held. A reconstruction may have been missed, and no other thickness was tried."], "values": {"mean_surface_energy_J_per_m2": 1.17, "work_function_eV": [2.69, 2.97], "mean_tensile_surface_stress_averaged_over_directions_N_per_m": 1.2, "outer_atoms_move_out_from_slab_middle_A": [{"Sc": 0.01, "O": -0.34}, {"Y": -0.07}]}, "structure": {"cell": {"a": 5.084, "c": 4.229}, "sites": [["Y", "2e", 0, 0.5, 0.5], ["Sc", "1a", 0, 0, 0], ["Sc", "1c", 0.5, 0.5, 0], ["O", "1b", 0, 0, 0.5]], "relaxed_in": "r²SCAN", "starting_structure": "a calculated one from the Alexandria database", "slab": {"atoms": 20, "thickness_A": 14.4, "surface_cell": {"a": 4.23, "b": 7.19, "gamma": 90.0}}}, "ground_state": {"method": "r²SCAN", "program": "dft", "energy_above_hull_meV_per_atom": 82, "magnetic_order": "none"}, "notes_on_the_results": {"notes": ["Another cut of this face gives 1.18 J/m²."]}, "run_times": {"this_property": ["The learned potential PET-OMat, first guess at the structure, which DFT may not use (5 atoms): 9 s on 4 vCPUs (AMD EPYC).", "The learned potential PET-OMat, screening and relaxations of candidate slabs, 3 runs (at most 112 atoms): from 41 s (1 face) to 3.5 min (12 faces) on 16 vCPUs (AMD EPYC), summing to 5.0 min.", "r²SCAN relaxation in a fixed cell, 2 runs (cell with vacuum): 55 s (15 atoms, 72 k-points, 4 steps) and 2.0 min (20 atoms, 64 k-points, 5 steps) on 4 vCPUs (Intel Xeon).", "r²SCAN single point, 4 runs: from 12 s (5 atoms, 1,859 k-points) to 43 s (20 atoms, 121 k-points, cell with vacuum) on 4 vCPUs, summing to 1.9 min.", "r²SCAN relaxation in a fixed cell, 2 runs (cell with vacuum): 45 s (20 atoms, 54 k-points, 4 steps) and 62 s (40 atoms, 27 k-points, 6 steps) on 16 vCPUs (AMD EPYC).", "r²SCAN single point, 3 runs: from 17 s (10 atoms, 988 k-points) to 76 s (40 atoms, 52 k-points, cell with vacuum) on 16 vCPUs (AMD EPYC), summing to 2.1 min.", "r²SCAN single point (5 atoms, 1,976 k-points): 37 s on 4 vCPUs (AMD EPYC).", "Together these used 2.7 vCPU-hours.", "These runs were for 4 cuts of its faces together."]}}